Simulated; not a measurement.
{"formula": "MnPd4Au3", "space_group": "I4/mmm", "property": "phonon-limited electrical resistivity", "method": {"name": "Harmonic phonons and their coupling to each spin's electrons by linear response in PBEsol, without spin–orbit coupling, and then the Boltzmann equation with the spins held in the ground state's order, whose result our own script scales to the converged plasma energies", "program": "dft", "known_error": "It leaves out magnons and disorder of the spins, and in our tests it gave 0.24 to 0.79 times the measured resistivities of seven magnets that are ordered at 300 K, and Fe's current a polarisation of 21%, against 77% measured in a film (arXiv:2412.20531)."}, "notes": ["Its metals are perfectly ordered here, and a real alloy of them may not be. The resistivity is the ordered model's. Scattering by disorder is left out, and can far outweigh the phonons', so the disordered alloy's may be many times higher.", "The mesh of phonons stands for a supercell 11 Å wide.", "The resistivity that is given without an axis is the inverse of the conductivity's mean over directions, any mean free path is a mean too, and each plasma energy a root mean square.", "The current is shared between the spins by Ziman's formula, as if only phonons scattered, and no collision flipped a spin.", "Magnons and disorder of the spins are left out. They add to the resistivity and mix the two spins' currents, the more so the nearer the ordering temperature is, which isn't calculated here. Spin–orbit coupling, which mixes the spins, is left out too, and may matter with Au.", "A magnet's phonons are interpolated plainly, with no correction from the mesh for the Fermi surface, which can put λ a fifth or more off.", "These numbers are for spins that are held in order, which can itself make directions differ. If the real crystal orders only below 300 K, or not at all, then at 300 K its current isn't polarised, and any disordered moments may scatter more than the phonons do.", "It's in PBEsol since we don't run r²SCAN's linear response on magnets.", "The remaining notes are on the crystal's structure and ground state.", "A non-collinear magnetic order, of which none was calculated, may be lower.", "r²SCAN can give a metal moments that are too large, or that the real one lacks, and can choose the wrong order."], "caution": "Some of these results are doubtful; see the notes after them.", "structure": {"cell": {"a": 4.048, "c": 15.467}, "sites": [["Mn", "2a", 0, 0, 0], ["Pd", "8g", 0, 0.5, 0.1213], ["Au", "2b", 0, 0, 0.5], ["Au", "4e", 0, 0, 0.2511]], "relaxed_in": "r²SCAN", "starting_structure": "a calculated one from the Alexandria database"}, "values": {"resistivity_300K_microohm_cm": 4.1, "resistivity_by_axis_300K_microohm_cm": {"a": 4.0, "c": 4.2}, "current_weighted_mean_free_path_300K_nm": 41, "currents_spin_polarisation_towards_the_majority_percent": 56, "largest_size_of_that_polarisation_along_any_direction_percent": 62, "carriers_by_spin": {"majority": {"plasma_energy_eV": 4.5, "states_at_fermi_level_per_eV_per_atom": 0.21, "electron_phonon_coupling_lambda": 0.11, "transport_electron_phonon_coupling": 0.1}, "minority": {"plasma_energy_eV": 2.8, "states_at_fermi_level_per_eV_per_atom": 0.19, "electron_phonon_coupling_lambda": 0.14, "transport_electron_phonon_coupling": 0.14}}}, "ground_state": {"method": "r²SCAN", "program": "dft", "energy_above_hull_meV_per_atom": 6, "magnetic_order": "ferromagnetic", "kind_of_order_is_decided_in_this_method": false}, "notes_on_the_results": {"notes": ["The values aren't for the structure given, but for the one to which it relaxes again in PBEsol, where its volume is 3.2% smaller. The moments within its atoms' spheres are 4% below the ground state's, and its net moment is 4.61 μB per formula unit, against the ground state's 4.75.", "Any mean free path isn't scaled to the converged plasma energies, and its convergence wasn't checked. With an eighth of the points on the mesh for the Fermi surface, the resistivity differs by up to 10%. For any spin that carries much of the current, the full mesh's density of states is within 3% of the converged one. The phonons' own mesh wasn't refined. The phonons were calculated directly at none of the wavevectors that would double the primitive cell, so an instability there could be missed.", "The remaining notes are on the crystal's structure and ground state.", "The magnetic order is undecided, since the lowest states are too close to rank with confidence."]}, "run_times": {"this_property": ["PBEsol single point, 2 runs (8 atoms, spin-polarised): 5 s (64 k-points) and 20 s (800 k-points) on 4 vCPUs (Intel Xeon).", "PBEsol relaxation (8 atoms, 400 k-points, spin-polarised, 5 steps): 14 s on 16 vCPUs (Intel Xeon).", "PBEsol DFPT electron–phonon coupling with its ground state and Boltzmann resistivity (8 atoms, 243 k-points, 9-point q-mesh, 4,608-point fine k- and q-mesh, spin-polarised): 51 min on 60 vCPUs (Intel Xeon).", "Together these used 52 vCPU-hours."]}}